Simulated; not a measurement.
{"formula": "Ca7CuPt2O12", "space_group": "C2", "property": "surface energy and band edges", "of": {"face": "(0 0 1)", "terminations": ["O, with 2 Ca at 0.32 Å beneath it as cut", "Ca, with O at 0.31 Å beneath it as cut"]}, "method": {"name": "r²SCAN on a slab, with HSE06 for the band edges that are marked so", "program": "dft", "known_error": "Magnets with a gap are untested, and on ten faces of other crystals ionisation energies were on average 0.8 eV too low in r²SCAN and 0.4 eV off in HSE06, and up to 1.7 and 1.1 too low."}, "notes": ["Those differ slightly, which adds to the error of any difference between the runs, and can by itself fail a check.", "The slab was started in the crystal's magnetic order, and no other was tried at the face.", "The band edges are the crystal's own, and leave out the face's states in the gap, which either side may hold.", "The moments are sizes, for each element's outermost atoms, however deep those lie. Each is within a sphere whose radius is about 0.4 of its atom's shortest bond, so a change in that bond at the face changes the value by that alone.", "The cut breaks 28.2 Ca–O (2.31 to 2.72 Å) and 2.3 Pt–O (2.02 Å) bonds per nm², for the two new faces together.", "The slab's two sides differ, so its energy and stress are their means, and any pair of numbers is in the order of the terminations.", "The slab's atoms weren't shaken in DFT, so any distortion that orders the orbitals at the face may have been missed. In our tests with a U on six faces whose ions have a choice of orbitals, shaking lowered two surface energies, by 12 and 23%.", "The slab is bare and stoichiometric. A learned potential (PET-OMat) chose its cut and starting positions, from which r²SCAN relaxed it, with its middle held. A reconstruction may have been missed.", "The values leave out spin–orbit coupling.", "The remaining notes are on the crystal's structure and ground state.", "r²SCAN binds monovalent Cu in oxides too weakly against divalent Cu and the metal, by about 0.1 eV for each Cu atom in our test against measurement. So it makes Cu₂O unstable against CuO and Cu, though the real one is stable.", "r²SCAN can choose the wrong magnetic order, or give one to a crystal that really has none."], "caution": "Some of these results are doubtful; see the notes after them.", "structure": {"cell": {"a": 9.145, "b": 9.311, "c": 6.487, "beta": 91.1}, "sites": [["Ca", "2a", 0, 0, 0], ["Ca", "2a", 0, 0.3582, 0], ["Ca", "2b", 0, 0.2104, 0.5], ["Ca", "4c", 0.1808, 0.6836, 0.1341], ["Ca", "4c", 0.1867, 0.5415, 0.6322], ["Cu", "2b", 0, 0.8036, 0.5], ["Pt", "4c", 0.246, 0.8693, 0.75], ["O", "4c", 0.0641, 0.4741, 0.3034], ["O", "4c", 0.0557, 0.7645, 0.793], ["O", "4c", 0.1359, 0.0518, 0.6868], ["O", "4c", 0.1372, 0.1878, 0.1822], ["O", "4c", 0.2131, 0.8038, 0.456], ["O", "4c", 0.2375, 0.4274, 0.9505]], "relaxed_in": "r²SCAN", "starting_structure": "a measured one from the Crystallography Open Database", "slab": {"atoms": 66, "thickness_A": 19.5, "surface_cell": {"a": 6.53, "b": 6.53, "gamma": 91.0}}}, "values": {"mean_surface_energy_J_per_m2": 1.35, "ionisation_energy_eV": [3.57, 4.24], "electron_affinity_eV": [2.28, 2.95], "ionisation_energy_hse06_eV": [4.37, 4.95], "electron_affinity_hse06_eV": [1.19, 1.77], "filled_surface_states_above_valence_top_eV": 0.21, "empty_surface_states_below_conduction_bottom_eV": 0.73, "mean_tensile_surface_stress_averaged_over_directions_N_per_m": 1.1, "outer_atoms_move_out_from_slab_middle_A": [{"O": -0.08}, {"Ca": -0.23}], "moment_within_spheres_of_topmost_atoms_μB": [{"Cu": 0.62}, {"Cu": 0.61}], "their_moment_within_spheres_in_the_crystal_μB": [{"Cu": 0.63}, {"Cu": 0.63}]}, "ground_state": {"method": "r²SCAN", "program": "dft", "energy_above_hull_meV_per_atom": 15, "magnetic_order": "ferromagnetic", "kind_of_order_is_decided_in_this_method": false}, "notes_on_the_results": {"notes": ["The slab has a gap of at most 0.4 eV. That may be because its faces have states of their own or charge passes between them, but also because its d or f electrons have filled other orbitals than in the crystal, so all its values are doubtful.", "Another cut of this face, which the learned potential puts about as low or lower, wasn't calculated to the end or failed a check.", "The remaining notes are on the crystal's structure and ground state.", "The magnetic order is undecided, since the lowest states are too close to rank with confidence.", "The gap depends on the order: in r²SCAN and on the same k-points, another state, with opposed spins and no net moment, has a gap that is 0.10 eV wider.", "Without a U, the gap in r²SCAN of a compound with moments on an open d shell can be several times too narrow."]}, "run_times": {"this_property": ["The learned potential PET-OMat, first guess at the structure, which DFT may not use (22 atoms): 16 s on 4 vCPUs (AMD EPYC).", "The learned potential PET-OMat, screening and relaxations of candidate slabs, 6 runs (at most 96 atoms): from 72 s (1 face) to 10 min (14 faces) on 16 vCPUs, summing to 19 min.", "r²SCAN single point, with its SCF unconverged (110 atoms, 12 k-points, spin-polarised, cell with vacuum): 55 min on 16 vCPUs (AMD EPYC).", "r²SCAN single point, 2 runs (110 atoms, spin-polarised, cell with vacuum): 77 min (12 k-points) and 81 min (54 k-points) on 32 vCPUs.", "r²SCAN single point (66 atoms, 81 k-points, spin-polarised, cell with vacuum): 86 min on 16 vCPUs (AMD EPYC).", "r²SCAN single point, 29 runs (spin-polarised): from 19 s (22 atoms, 72 k-points) to 18 min (110 atoms, 54 k-points, cell with vacuum) on 16 vCPUs (AMD EPYC), summing to 1.9 h.", "r²SCAN single point, 6 runs (spin-polarised, cell with vacuum): from 7.9 min (66 atoms, 81 k-points) to 22 min (132 atoms, 36 k-points) on 32 vCPUs (AMD EPYC), summing to 97 min.", "r²SCAN relaxation in a fixed cell, 6 runs (spin-polarised, cell with vacuum): from 89 s (44 atoms, 9 k-points, 6 steps) to 17 min (88 atoms, 18 k-points, 5 steps) on 16 vCPUs (AMD EPYC), summing to 41 min.", "r²SCAN relaxation in a fixed cell (132 atoms, 18 k-points, spin-polarised, cell with vacuum, 6 steps): 23 min on 32 vCPUs (AMD EPYC).", "r²SCAN single point with band energies, 2 runs (spin-polarised, cell with vacuum): 6.2 min (66 atoms, 25 k-points, bands at 20 k-points) and 13 min (110 atoms, 20 k-points, bands at 17 k-points) on 16 vCPUs (AMD EPYC).", "r²SCAN single point with band energies (22 atoms, 32 k-points, bands at 1 k-point, spin-polarised): 41 s on 4 vCPUs (AMD EPYC).", "r²SCAN single point with band energies (132 atoms, 36 k-points, bands at 17 k-points, spin-polarised, cell with vacuum): 28 min on 32 vCPUs (AMD EPYC).", "HSE06 single point (22 atoms, 32 k-points, spin-polarised): 68 s on 16 vCPUs (AMD EPYC).", "HSE06 single point (44 atoms, 9 k-points, spin-polarised, cell with vacuum): 75 min on 16 vCPUs (AMD EPYC).", "HSE06 single point (88 atoms, 8 k-points, spin-polarised, cell with vacuum): 4.4 h on 32 vCPUs (Intel Xeon).", "HSE06 single point, unfinished (66 atoms, 6 k-points, spin-polarised, cell with vacuum): 5.0 h on 16 vCPUs (AMD EPYC).", "Together these used 495 vCPU-hours.", "These runs were for 9 cuts of its faces together."]}}